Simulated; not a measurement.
{"formula": "Cs2CrI2Cl2", "space_group": "Cmce", "property": "effective masses", "method": {"name": "r²SCAN+U+rVV10 without spin–orbit coupling or phonons, as the bare bands' conductivity masses, averaged over each edge's carriers at 300 K", "program": "The DFT code and BoltzTraP2 26.3.1"}, "notes": ["A carrier's mass is the harmonic mean over directions.", "The distance to the next band is the least at one k-point, among the states within 0.1 eV of the edge.", "A density-of-states mass is that of one band with both spins which would hold as many carriers.", "The moments are held in their order, which a real crystal may have lost at 300 K. Another order, even of nearly the same energy, can halve or double a heavy mass.", "These masses can depend strongly on the U, and with the same U two codes differed by a quarter in one of our tests. Real carriers in such a crystal may hop as small polarons, which are left out.", "Coordinates of k are in the reciprocal axes of the conventional cell.", "The remaining notes are on the crystal's structure and ground state.", "In our tests on five chlorides and bromides, the gap in r²SCAN with a U was up to 1.5 eV too narrow.", "r²SCAN+U+rVV10 can choose the wrong magnetic order, or give one to a crystal that really has none."], "caution": "Some of these results are doubtful; see the notes after them.", "structure": {"cell": {"a": 17.841, "b": 7.609, "c": 7.609}, "sites": [["Cs", "8d", 0.3722, 0, 0], ["Cr", "4a", 0, 0, 0], ["I", "8d", 0.1572, 0, 0], ["Cl", "8f", 0, 0.2225, 0.2225]], "relaxed_in": "r²SCAN+U+rVV10 (U = 1 eV on Cr)", "starting_structure": "a calculated one, made by putting other elements into a structure from the Materials Project or the Crystallography Open Database and relaxing it with the learned potential PET-OMat"}, "values": {"electron_mass_mₑ": 3.4, "electron_masses_by_direction_mₑ": {"along c": 2.8, "along a": 3.1, "along b": 5.0}, "electron_density_of_states_mass_mₑ": 4.4, "effective_density_of_conduction_states_at_300_K_per_cm3": 2.3e+20, "conduction_bottom_at": "near k = (1, 0.38, 0)", "distance_to_the_next_conduction_band_of_its_spin_eV": 0.0, "distance_to_the_conduction_bottom_of_the_other_spin_eV": 2.16, "hole_mass_mₑ": 2.5, "hole_masses_by_direction_mₑ": {"along c": 1.8, "along b": 1.8, "along a": 20}, "hole_density_of_states_mass_mₑ": 5.5, "effective_density_of_valence_states_at_300_K_per_cm3": 3.2e+20, "valence_top_at": "near k = (1, 0.38, 0)", "distance_to_the_next_valence_band_of_its_spin_eV": 0.0, "distance_to_the_valence_top_of_the_other_spin_eV": 0.92}, "ground_state": {"method": "r²SCAN+U+rVV10", "program": "dft", "energy_above_hull_meV_per_atom": 0, "magnetic_order": "ferromagnetic", "kind_of_order_is_decided_in_this_method": false}, "notes_on_the_results": {"notes": ["The gap of these bands, 1.81 eV, is well under HSE06's, 3.32, but HSE06 can overstate the gaps of such compounds, so either may be the nearer.", "The remaining notes are on the crystal's structure and ground state.", "The magnetic order is undecided, since the lowest states are too close to rank with confidence.", "The gap depends on the order: in r²SCAN+U+rVV10 and on the same k-points, another state, with opposed spins and no net moment, has a gap that is 0.06 eV wider."], "on_the_method": {"known_error": "We have no test on magnets or on bands as narrow as its electrons', whose masses depend strongly on the functional and the U, and whose real carriers often hop as small polarons."}}, "run_times": {"this_property": ["r²SCAN+U+rVV10 single point with band energies, 7 runs (14 atoms, 96 k-points, spin-polarised): from 25 s (bands at 1 k-point) to 2.4 min (bands at 320 k-points) on 16 vCPUs (Intel Xeon), summing to 9.6 min.", "BoltzTraP2, band interpolation and Boltzmann transport (14 atoms, 6 bands, 654 irreducible k-points): 19 s on 4 vCPUs (AMD EPYC).", "Together these used 2.6 vCPU-hours."]}}